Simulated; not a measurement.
{"formula": "Sr4PtZr3O12", "space_group": "P-1", "property": "electronic permittivity and Born charges", "method": {"name": "HSE06 perturbation theory, with the ions held, on the structure from r²SCAN", "program": "dft", "known_error": "In our tests of HSE06 on 19 crystals without moments, the electronic permittivity was typically 2% from the measured one, and at worst 35% too low."}, "notes": ["The indices and the reflectance, at normal incidence, hold well below the gap and above the vibrations, and the polarisability is by Clausius and Mossotti's relation. A single permittivity is a mean over directions, and the single index and the reflectance follow from the mean electronic permittivity. The principal indices are listed lowest first, and the birefringence is their spread.", "Tensors have x along a and y in the plane of a and b, and a Born tensor is that of the atom at its site's listed position, with a row for each direction of the field. An element's sites are numbered in the structure's order.", "The structure's stability wasn't tested in HSE06.", "The values leave out spin–orbit coupling.", "The remaining notes are on the crystal's structure and ground state.", "In our tests on compounds of Rh, Ir, Pd, Pt or Au with oxygen or a halogen, the gap in r²SCAN was typically 30 to 50% narrower than HSE06's, which may itself be too wide."], "values": {"electronic_permittivity": 4.42, "refractive_index": 2.1, "principal_refractive_indices": [2.095, 2.105, 2.109], "birefringence": 0.014, "reflectance_below_the_gap": 0.126, "electronic_polarisability_Å3_per_formula_unit": 34.3, "electronic_permittivity_tensor": [[4.43, -0.01, 0], [-0.01, 4.41, 0.03], [0, 0.03, 4.43]], "born_charges_e": [{"site": "Sr1", "mean": 2.51, "tensor": [[2.44, 0.11, 0.01], [0.13, 2.59, 0.06], [0.01, 0.07, 2.51]]}, {"site": "Sr2", "mean": 2.51, "tensor": [[2.66, -0.13, 0.01], [-0.14, 2.38, 0.03], [-0.03, 0.02, 2.51]]}, {"site": "Pt", "mean": 3.36, "tensor": [[3.39, -0.06, 0.12], [0.01, 3.33, 0.07], [-0.08, 0.07, 3.34]]}, {"site": "Zr1", "mean": 6.06, "tensor": [[5.79, -0.36, -0.46], [0.3, 5.75, 0], [0.47, -0.11, 6.64]]}, {"site": "Zr2", "mean": 6.35, "tensor": [[6.68, 0.34, -0.57], [-0.29, 6.62, 0.05], [0.44, 0.14, 5.75]]}, {"site": "Zr3", "mean": 5.78, "tensor": [[5.79, 0.36, 0.4], [-0.31, 5.76, -0.01], [-0.35, -0.07, 5.79]]}, {"site": "O1", "mean": -2.45, "tensor": [[-1.49, -0.01, 0.11], [-0.04, -1.36, -0.03], [-0.11, 0.03, -4.48]]}, {"site": "O2", "mean": -2.79, "tensor": [[-3.18, 1.3, -0.03], [1.33, -3.2, -0.09], [-0.04, -0.1, -1.99]]}, {"site": "O3", "mean": -2.48, "tensor": [[-3.03, 1.45, 0.06], [1.59, -3.03, -0.02], [-0.08, 0.06, -1.38]]}, {"site": "O4", "mean": -2.49, "tensor": [[-3.02, -1.55, 0.1], [-1.47, -3.05, 0.08], [-0.06, -0.03, -1.39]]}, {"site": "O5", "mean": -2.79, "tensor": [[-3.18, -1.29, 0.03], [-1.32, -3.19, -0.09], [0.05, -0.07, -1.99]]}, {"site": "O6", "mean": -2.81, "tensor": [[-2.02, 0, -0.03], [0.08, -1.87, 0.01], [0.01, -0.01, -4.55]]}]}, "structure": {"cell": {"a": 5.745, "b": 5.752, "c": 8.155, "alpha": 90.06, "beta": 90.01, "gamma": 90.06}, "sites": [["Sr", "2i", 0.0016, 0.4746, 0.2431], ["Sr", "2i", 0.4957, 0.9778, 0.2435], ["Pt", "1a", 0, 0, 0], ["Zr", "1b", 0, 0, 0.5], ["Zr", "1e", 0.5, 0.5, 0], ["Zr", "1h", 0.5, 0.5, 0.5], ["O", "2i", 0.0609, 0.9885, 0.7547], ["O", "2i", 0.2017, 0.7021, 0.469], ["O", "2i", 0.2253, 0.7334, 0.0307], ["O", "2i", 0.2666, 0.2256, 0.0332], ["O", "2i", 0.2982, 0.2014, 0.4678], ["O", "2i", 0.437, 0.4852, 0.7509]], "relaxed_in": "r²SCAN", "starting_structure": "a guess, made by putting other elements into another crystal's structure, and relaxing or resizing it with learned potentials"}, "ground_state": {"method": "r²SCAN", "program": "dft", "energy_above_hull_meV_per_atom": 0, "magnetic_order": "none"}, "run_times": {"this_property": ["HSE06 single point (20 atoms, 18 k-points): 19 s on 16 vCPUs (AMD EPYC).", "HSE06 DFPT permittivity and Born charges with their ground state (20 atoms, 18 k-points, further k-points of its own for the field's response): 4.2 min on 16 vCPUs (AMD EPYC).", "Together these used 72 vCPU-minutes."]}}